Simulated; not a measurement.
{"material": "amorphous SiO₂/largely crystalline HfO₂ with an oxide layer of 50% Ta and 50% Tl", "family": "dipole layers between amorphous silica and largely crystalline hafnia", "design": {"dopant": "Tl", "codopant": "Ta", "share": 50}, "added_cations_1e14_per_cm2": {"Ta": 3.63, "Tl": 3.63}, "method": "Learned potentials made this structure. NEP89 quenched the two films, and PET-MAD relaxed them, and then, with every mass set to 25 u, melted the middle of the stack at 5000 K, held it at 3200 K for 4.5 ps, cooled it to 1400 K in 9 ps and then to 100 K, and relaxed it. r²SCAN at 500 eV (PAW, Γ point, dipole correction) then relaxed it for up to 12 steps, towards 0.12 eV/Å. Atoms tagged 0 stayed where the potentials put them, and those tagged 2 moved as one body. The undoped stacks' and crystalline oxides' values were calculated beforehand in the DFT code, with the same PAW files. A threshold shift is the vacuum step of a blank, which is the same stack with a layer of HfO₂, less this stack's.", "check_against_measurements": "This method missed its check: for six elements, differences between mean shifts were 0.32 V off, where 0.25 was allowed and predicting no change gives 0.44. That supports a large change's direction, and not its size. The other quantities are unchecked. No measured shift was compared for Tl.", "limits": "There is no silicon channel, gate metal or fixed charge, and the layer was put at the interface by hand. The potentials have no explicit long-range electrostatics. PET-MAD's energies favour large dipoles more than r²SCAN's do, so it probably exaggerates differences between layers. The slab's free faces can set its gap. The melt's height is fixed by an assumed volume for each oxide, which the added thickness mostly repeats.", "note": "This is one small glass. Its step scatters from glass to glass by 0.6 to 1.2 V, depending on the layer, so only the mean of many is a prediction. A state's shares are as the DFT code divides it among the atoms, and another division would give other shares.", "zero_of_the_shifts": "The blank only adds HfO₂ to HfO₂, which should shift nothing, yet its vacuum step lies 0.26 ± 0.05 V from that of the stack with no layer, for an unknown cause. So the zero of these shifts is unsure by about that much, and those from the blank were mostly more negative than the measured ones.", "threshold_shift_of_all_cells_V": {"mean": -0.627, "standard_error": 0.073, "cells": 128, "mean_from_the_stack_with_no_layer": -0.362}, "r2SCAN": {"vacuum_step_hafnia_less_silica_eV": -1.325, "slab_gap_eV": 3.496, "highest_filled_state_shares": {"O": 0.62, "Si": 0.0, "Hf": 0.02, "Tl": 0.34, "Ta": 0.02}, "lowest_empty_state_shares": {"O": 0.32, "Si": 0.01, "Hf": 0.03, "Tl": 0.61, "Ta": 0.04}, "threshold_shift_V": -0.32, "largest_force_left_eV_per_angstrom": 0.118, "dopants": {"Ta": {"effective_coordination_number": 4.91, "oxygen_bond_angstrom": 1.937, "share_of_its_oxygens_on_Si": 0.16, "share_of_its_oxygens_on_Hf": 0.68}, "Tl": {"effective_coordination_number": 4.0, "oxygen_bond_angstrom": 2.687, "share_of_its_oxygens_on_Si": 0.27, "share_of_its_oxygens_on_Hf": 0.67}}, "Si_O_Si_bridges": 46, "oxygens_on_one_Si": 4, "O_O_bonds": 0}, "structure_from_the_learned_potentials": {"cell_angstrom": [10.5, 10.5, 30.0], "elements": "O O O O O O Si Si Si O O O Si O Si Si Si Si O O O O O Si O O O Si O O Si O O O Si O O O Si O O Si O O O O O Si Si O Si O O O O O Si O O Si O Si O Si Si Si O O Si O O O O Hf Hf O Hf Hf O O Hf O O O Hf O O O O O O O Hf O Hf O O O O O Hf Hf O O O Hf Hf Hf O Hf O Hf O O O Hf O Hf O O O O O Hf O O O O O Hf O O Hf O Hf O O O Hf O O Hf Hf O O O O O Tl Tl Tl O O O O Ta O Tl Ta Ta Ta O O O", "tags": "11001100000011010001100001110101101101101100000100001011100001010101011112222112122221212122212121222122211211112112121221211112221211111111221211111111111111111111", "positions_angstrom": [[0.068, 5.436, 12.801], [3.589, 5.207, 10.993], [2.245, 6.961, 6.27], [9.739, 0.756, 5.484], [0.893, 1.262, 11.448], [7.354, 10.104, 10.199], [4.377, 3.445, 7.052], [8.325, 4.834, 6.832], [2.793, 5.748, 7.199], [3.972, 4.904, 6.419], [1.731, 2.239, 9.122], [9.006, 8.667, 5.811], [5.047, 10.352, 12.586], [4.136, 9.017, 12.852], [6.05, 4.673, 9.06], [7.806, 0.155, 11.659], [5.438, 9.182, 6.888], [8.047, 7.608, 6.608], [8.058, 1.578, 7.254], [2.893, 2.908, 11.572], [3.392, 7.762, 10.767], [2.16, 9.079, 8.021], [0.265, 2.458, 7.06], [9.608, 6.411, 8.843], [4.755, 3.789, 8.612], [7.102, 3.808, 9.924], [2.201, 7.038, 13.007], [0.43, 10.227, 11.502], [3.973, 8.956, 6.213], [8.403, 4.202, 12.064], [6.451, 1.424, 7.132], [7.67, 1.782, 11.656], [4.015, 4.578, 13.53], [10.213, 9.863, 7.691], [9.835, 4.813, 11.508], [0.359, 3.722, 10.865], [1.187, 9.284, 5.613], [5.568, 6.085, 9.729], [4.029, 4.019, 12.016], [9.506, 5.06, 7.945], [9.513, 5.971, 10.403], [1.056, 6.227, 13.822], [5.422, 9.258, 8.531], [1.712, 4.614, 7.67], [3.032, 2.526, 6.938], [6.487, 8.022, 6.482], [5.645, 2.652, 6.42], [3.965, 6.433, 10.006], [9.346, 2.083, 6.394], [3.34, 6.514, 8.511], [2.411, 8.58, 6.485], [6.914, 4.845, 7.679], [6.704, 10.106, 12.749], [8.411, 7.38, 8.217], [0.405, 9.531, 10.078], [9.354, 10.224, 12.042], [1.521, 2.575, 10.73], [0.404, 7.352, 8.614], [8.251, 6.157, 5.895], [1.647, 2.975, 7.693], [6.047, 0.08, 6.328], [2.826, 8.3, 12.22], [5.942, 1.275, 8.665], [7.155, 3.304, 11.451], [10.173, 9.781, 6.07], [5.856, 10.429, 9.593], [8.738, 3.546, 5.91], [4.927, 0.159, 10.934], [0.667, 8.96, 8.635], [5.601, 3.505, 11.914], [1.572, 9.381, 12.288], [4.564, 0.93, 13.682], [8.403, 4.637, 17.133], [2.063, 4.393, 22.984], [9.06, 4.387, 22.99], [0.312, 0.252, 22.692], [0.317, 6.977, 24.085], [7.446, 8.101, 20.24], [5.6, 8.876, 20.76], [7.314, 5.502, 22.705], [8.744, 0.28, 18.931], [7.314, 0.253, 22.699], [5.566, 5.833, 24.516], [0.296, 2.973, 22.501], [3.813, 1.724, 24.085], [7.062, 1.018, 19.748], [2.062, 0.584, 24.502], [5.427, 4.71, 16.386], [5.56, 3.021, 24.47], [2.141, 9.501, 20.855], [2.072, 8.277, 24.448], [3.83, 8.226, 22.497], [0.308, 1.725, 24.084], [9.341, 7.085, 20.206], [3.821, 6.979, 24.085], [1.749, 5.268, 14.907], [9.067, 8.274, 24.462], [8.988, 9.537, 20.848], [2.067, 5.837, 24.508], [2.055, 3.023, 24.451], [5.567, 9.638, 22.981], [0.299, 8.478, 20.349], [9.063, 0.579, 24.51], [3.816, 0.253, 22.69], [5.571, 8.275, 24.46], [7.336, 2.813, 20.368], [4.159, 1.191, 15.7], [5.566, 4.388, 22.993], [4.55, 9.619, 15.967], [3.756, 2.767, 20.362], [2.154, 4.215, 20.881], [5.44, 5.373, 18.371], [5.558, 0.578, 24.508], [9.391, 1.85, 20.084], [5.392, 7.273, 17.517], [7.311, 1.725, 24.092], [6.7, 3.658, 18.638], [9.062, 9.638, 22.983], [2.604, 0.841, 16.977], [9.07, 5.831, 24.514], [3.821, 2.974, 22.504], [0.322, 9.898, 18.887], [3.818, 5.501, 22.7], [2.382, 0.22, 18.823], [9.696, 9.646, 16.184], [5.542, 3.713, 20.92], [3.835, 3.965, 18.784], [9.054, 3.022, 24.468], [7.309, 2.972, 22.507], [2.065, 9.642, 22.977], [1.748, 7.106, 19.964], [0.313, 5.499, 22.699], [3.762, 8.171, 20.337], [4.022, 0.973, 19.705], [0.295, 3.18, 20.389], [8.944, 4.29, 20.676], [7.675, 3.11, 15.008], [7.103, 6.261, 19.317], [2.36, 5.426, 19.082], [4.193, 6.303, 19.785], [0.311, 8.224, 22.499], [7.319, 6.978, 24.092], [9.031, 5.572, 18.803], [7.32, 8.223, 22.502], [4.126, 6.888, 15.126], [3.424, 8.913, 18.508], [3.325, 3.091, 15.659], [7.753, 9.07, 18.562], [7.1, 8.811, 16.103], [7.672, 5.522, 14.724], [0.968, 2.962, 16.511], [1.944, 8.422, 16.417], [0.432, 4.588, 18.879], [5.757, 1.784, 16.61], [9.966, 6.971, 17.591], [7.293, 2.934, 16.799], [1.698, 1.98, 19.672], [9.371, 1.232, 14.644], [0.14, 8.111, 16.287], [3.713, 4.961, 15.403], [3.896, 8.019, 16.631], [3.037, 5.875, 17.227], [0.028, 7.257, 14.593], [8.518, 1.61, 17.333]]}, "structure_after_r2SCAN": {"cell_angstrom": [10.5, 10.5, 30.0], "elements": "O O O O O O Si Si Si O O O Si O Si Si Si Si O O O O O Si O O O Si O O Si O O O Si O O O Si O O Si O O O O O Si Si O Si O O O O O Si O O Si O Si O Si Si Si O O Si O O O O Hf Hf O Hf Hf O O Hf O O O Hf O O O O O O O Hf O Hf O O O O O Hf Hf O O O Hf Hf Hf O Hf O Hf O O O Hf O Hf O O O O O Hf O O O O O Hf O O Hf O Hf O O O Hf O O Hf Hf O O O O O Tl Tl Tl O O O O Ta O Tl Ta Ta Ta O O O", "tags": "11001100000011010001100001110101101101101100000100001011100001010101011112222112122221212122212121222122211211112112121221211112221211111111221211111111111111111111", "positions_angstrom": [[-0.029, 5.539, 12.846], [3.564, 5.092, 10.895], [2.245, 6.961, 6.27], [9.739, 0.756, 5.484], [0.808, 1.288, 11.424], [7.37, 10.07, 10.149], [4.377, 3.445, 7.052], [8.325, 4.834, 6.832], [2.793, 5.748, 7.199], [3.972, 4.904, 6.419], [1.731, 2.239, 9.122], [9.006, 8.667, 5.811], [5.059, 10.292, 12.51], [4.159, 8.96, 12.814], [6.05, 4.673, 9.06], [7.82, 0.106, 11.613], [5.438, 9.182, 6.888], [8.047, 7.608, 6.608], [8.058, 1.578, 7.254], [2.941, 2.776, 11.516], [3.341, 7.675, 10.796], [2.16, 9.079, 8.021], [0.265, 2.458, 7.06], [9.608, 6.411, 8.843], [4.755, 3.789, 8.612], [7.134, 3.798, 9.876], [2.111, 7.093, 13.063], [0.432, 10.228, 11.49], [3.973, 8.956, 6.213], [8.456, 4.147, 11.992], [6.451, 1.424, 7.132], [7.706, 1.73, 11.584], [4.036, 4.485, 13.39], [10.213, 9.863, 7.691], [9.871, 4.84, 11.517], [0.469, 3.799, 10.914], [1.187, 9.284, 5.613], [5.564, 6.073, 9.75], [4.062, 3.909, 11.902], [9.506, 5.06, 7.945], [9.528, 5.981, 10.401], [1.004, 6.254, 13.905], [5.422, 9.258, 8.531], [1.712, 4.614, 7.67], [3.032, 2.526, 6.938], [6.487, 8.022, 6.482], [5.645, 2.652, 6.42], [3.948, 6.384, 10.006], [9.346, 2.083, 6.394], [3.34, 6.514, 8.511], [2.411, 8.58, 6.485], [6.914, 4.845, 7.679], [6.708, 10.052, 12.689], [8.411, 7.38, 8.217], [0.43, 9.532, 10.072], [9.352, 10.145, 12.002], [1.526, 2.563, 10.725], [0.404, 7.352, 8.614], [8.251, 6.157, 5.895], [1.647, 2.975, 7.693], [6.047, 0.08, 6.328], [2.805, 8.281, 12.231], [5.942, 1.275, 8.665], [7.206, 3.254, 11.389], [10.173, 9.781, 6.07], [5.874, 10.42, 9.569], [8.738, 3.546, 5.91], [4.924, 0.112, 10.883], [0.667, 8.96, 8.635], [5.639, 3.429, 11.816], [1.615, 9.435, 12.266], [4.556, 0.914, 13.536], [8.505, 4.666, 16.751], [2.166, 4.076, 22.64], [9.163, 4.069, 22.646], [0.414, -0.066, 22.349], [0.42, 6.659, 23.742], [7.553, 7.913, 19.928], [5.693, 8.644, 20.456], [7.417, 5.185, 22.362], [8.837, 0.055, 18.334], [7.417, -0.064, 22.355], [5.669, 5.515, 24.173], [0.399, 2.656, 22.158], [3.916, 1.406, 23.741], [7.192, 0.766, 19.22], [2.164, 0.266, 24.158], [5.556, 4.528, 16.14], [5.663, 2.704, 24.126], [2.204, 9.22, 20.508], [2.174, 7.959, 24.105], [3.933, 7.908, 22.153], [0.411, 1.407, 23.74], [9.365, 6.744, 20.064], [3.924, 6.661, 23.741], [1.781, 5.153, 14.792], [9.17, 7.956, 24.118], [9.15, 9.266, 20.47], [2.17, 5.519, 24.164], [2.158, 2.706, 24.108], [5.67, 9.321, 22.637], [0.366, 8.091, 19.979], [9.166, 0.261, 24.166], [3.919, -0.064, 22.347], [5.674, 7.957, 24.116], [7.462, 2.499, 20.003], [4.221, 1.101, 15.533], [5.669, 4.07, 22.649], [4.728, 9.532, 15.774], [3.871, 2.484, 20.025], [2.253, 3.913, 20.545], [5.56, 5.212, 18.118], [5.661, 0.261, 24.164], [9.547, 1.53, 19.575], [5.508, 7.088, 17.243], [7.414, 1.407, 23.748], [6.983, 3.582, 18.372], [9.165, 9.32, 22.639], [2.646, 0.667, 16.726], [9.172, 5.514, 24.17], [3.924, 2.657, 22.16], [0.534, 9.402, 18.38], [3.921, 5.183, 22.356], [2.529, -0.047, 18.543], [9.638, 9.663, 16.251], [5.666, 3.379, 20.563], [3.952, 3.724, 18.476], [9.157, 2.704, 24.124], [7.412, 2.654, 22.163], [2.168, 9.325, 22.633], [1.902, 6.775, 19.8], [0.416, 5.182, 22.356], [3.859, 7.885, 20.057], [4.191, 0.71, 19.34], [0.401, 2.852, 20.05], [9.058, 3.956, 20.366], [7.757, 3.087, 14.636], [7.192, 6.088, 19.046], [2.455, 5.151, 18.816], [4.311, 6.028, 19.534], [0.414, 7.906, 22.156], [7.422, 6.661, 23.748], [9.086, 5.302, 18.587], [7.423, 7.905, 22.158], [4.228, 6.751, 14.892], [3.559, 8.654, 18.245], [3.369, 2.982, 15.506], [7.86, 8.807, 18.206], [7.214, 8.586, 15.702], [7.773, 5.565, 14.41], [0.974, 2.91, 16.16], [2.093, 8.34, 16.164], [0.531, 4.287, 18.565], [5.841, 1.755, 16.347], [10.272, 6.845, 17.689], [7.338, 2.951, 16.413], [1.834, 1.636, 19.452], [9.442, 1.158, 14.477], [0.271, 8.207, 16.498], [3.772, 4.843, 15.247], [4.037, 7.918, 16.371], [3.175, 5.723, 17.016], [0.044, 7.215, 14.833], [8.561, 1.588, 16.915]]}, "run_times": ["melt and quench of 2 cells with the learned potential PET-MAD, 64 runs (164 atoms): 2,117 to 5,622 s each on 4 vCPUs (AMD EPYC, Intel Xeon).", "r²SCAN relaxation, 128 runs (164 atoms): 115 to 777 s each on 16 vCPUs (AMD EPYC, Intel Xeon).", "HSE06 single point, 4 runs (164 atoms): 643 to 810 s each on 16 vCPUs (AMD EPYC)."]}